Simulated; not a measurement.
{"formula": "VSbS4", "space_group": "C2/m", "property": "vacancy", "of": {"defect": "Sb vacancy", "charge": 0}, "method": {"name": "r²SCAN+rVV10 supercell, relaxed in a fixed cell", "program": "dft", "known_error": "In 25 pure metals the vacancy's energy was 0.3 eV from the measured one on average and up to 1.1 eV off, and five vacancies other than O's in compounds with a gap were 0.2 to 1.1 eV too low; no alloy or metallic compound was checked, and of magnetic compounds only two oxides, whose O vacancies were 0.3 and 0.9 eV too high."}, "notes": ["It is in an antiferromagnetic supercell of 60 atoms that repeats every 11.1 Å.", "In the compound the chemical potential of Sb is at most its element's, and wherever it is lower, the vacancy costs less by as much.", "Only the neutral defect was calculated, though in a crystal with a gap a charged one may cost less.", "The values leave out spin–orbit coupling.", "The remaining notes are on the crystal's structure and ground state.", "Without a U, the gap in r²SCAN+rVV10 of a compound with moments on an open d shell can be several times too narrow.", "r²SCAN+rVV10 can choose the wrong magnetic order, or give one to a crystal that really has none."], "structure": {"cell": {"a": 13.086, "b": 3.503, "c": 6.252, "beta": 117.8}, "sites": [["V", "2a", 0, 0, 0], ["Sb", "2d", 0, 0.5, 0.5], ["S", "4i", 0.1236, 0, 0.8055], ["S", "4i", 0.3832, 0, 0.7258]], "relaxed_in": "r²SCAN+rVV10", "starting_structure": "a calculated one from the Alexandria database"}, "values": {"formation_energy_with_its_atom_put_in_its_element_eV": 2.92, "the_same_with_no_atom_moved_eV": 4.81, "element_as": "rhombohedral Sb (space group R-3m)", "change_of_net_moment_muB": 1.0}, "ground_state": {"method": "r²SCAN+rVV10", "program": "dft", "energy_above_hull_meV_per_atom": 23, "magnetic_order": "antiferromagnetic"}, "notes_on_the_results": {"notes": ["Relaxing moves the nearest atoms: 6 S by between 1.58 Å inwards and 0.18 Å outwards. The distances that shorten by 0.4 Å or more, to under 3.6 Å, are 2 S–S from 3.43 to 2.09 Å, 2 S–Sb from 4.31 to 3.56 Å, 2 S–S from 3.72 to 3.20 Å and 1 S–S from 5.04 to 3.42 Å.", "The crystal's gap in r²SCAN+rVV10 is 0.60 eV, and the vacancy leaves 1.0 electrons in it, about 0.2 eV above the valence band.", "A learned potential (PET-OMat) gave DFT its first guess. It also pushed the atoms around this vacancy to look for other minima, and the lowest that it reached in that way led DFT to a higher form. Seven further starting structures for DFT had a new bond between two of the vacancy's anions, or one anion moved into the empty site. One of the second kind gave the lowest form. Also relaxed: the same site from a pushed guess, 0.14 eV higher (its largest move is S's 0.76 Å and its shortest new contact is S–S at 2.08 Å); the same site from a starting structure with an anion in the empty site, 0.16 eV higher (its largest move is S's 1.86 Å, its shortest new contact is S–S at 2.08 Å and its highest filled level lies about 0.2 eV above the valence band); the same site from its first guess, 0.47 eV higher (its largest move is S's 0.25 Å); the same site from a starting structure with bonded anions, 0.63 eV higher; the same site from a starting structure with bonded anions, 0.80 eV higher."]}, "run_times": {"this_property": ["The learned potential PET-OMat, relaxations of a supercell with a vacancy (59 atoms, 1 defect position): 62 s on 16 vCPUs (AMD EPYC).", "r²SCAN+rVV10 relaxation in a fixed cell, 10 runs (8 k-points, spin-polarised): from 48 s (60 atoms, 6 steps) to 6.1 min (59 atoms, 9 steps) on 16 vCPUs, summing to 30 min.", "r²SCAN+rVV10 single point, 7 runs (spin-polarised): from 9 s (12 atoms, 40 k-points) to 6.4 min (59 atoms, 48 k-points) on 16 vCPUs (Intel Xeon), summing to 18 min.", "Together these used 13 vCPU-hours.", "Its runs, timed or not, include those on the perfect crystal, but not any shared ones behind its element's energy."]}}